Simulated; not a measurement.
{"formula": "K6Yb3P5S20", "space_group": "C2/c", "property": "relaxed structure and ground state", "method": {"name": "PBE+D3", "program": "dft", "in_general": "The crystal is relaxed with density functional theory in a plane-wave PAW code, using PBE+D3, with spin. That is PBE, a GGA functional, with the D3(BJ) correction for dispersion forces. DFT starts from a learned potential's guess (PET-MAD or PET-OMat) where that lies near the starting structure, and from the starting structure too where the guess goes far. A few collinear magnetic orders are tried wherever a moment survives, and the relaxation keeps the starting symmetry unless such an order lowers it. All this is at 0 K, for perfectly ordered crystals, without zero-point energy, spin–orbit coupling or a Hubbard U.", "caveats": ["The ground state's runs didn't search the filling of the open d or f shell, so a state of lower energy, perhaps with a gap, may have been missed."]}, "notes": ["Yb's 4f electrons are in the valence. Functionals often place such levels poorly, and we haven't tested PBE+D3 on them."], "values": {"volume_Å3_per_atom": 27.35, "density_g_per_cm3": 2.77, "formation_energy_eV_per_atom": -1.004, "band_gap_eV": 0.0, "magnetic_order": "ferromagnetic", "net_spin_moment_μB_per_formula_unit": 3.0, "largest_atomic_spin_moment_μB": 0.6}, "structure": {"cell": {"a": 26.896, "b": 12.464, "c": 25.012, "beta": 117.49}, "sites": [["K", "8f", 0.0303, 0.1805, 0.0197], ["K", "8f", 0.072, 0.2133, 0.2241], ["K", "8f", 0.073, 0.1904, 0.7307], ["K", "8f", 0.1648, 0.3252, 0.5777], ["K", "8f", 0.1763, 0.414, 0.363], ["K", "8f", 0.2137, 0.2988, 0.0734], ["Yb", "8f", 0.0137, 0.4847, 0.8753], ["Yb", "8f", 0.1291, 0.0105, 0.4427], ["Yb", "8f", 0.235, 0.0465, 0.2449], ["P", "8f", 0.0692, 0.2658, 0.4099], ["P", "8f", 0.0873, 0.2607, 0.9067], ["P", "8f", 0.1257, 0.4468, 0.6935], ["P", "8f", 0.1672, -0.0061, 0.5983], ["P", "8f", 0.182, 0.0374, 0.3422], ["S", "8f", 0.0253, 0.1244, 0.3918], ["S", "8f", 0.0371, 0.131, 0.898], ["S", "8f", 0.0442, 0.3612, 0.461], ["S", "8f", 0.0504, 0.3476, 0.3312], ["S", "8f", 0.0581, 0.3442, 0.8268], ["S", "8f", 0.0682, 0.3556, 0.624], ["S", "8f", 0.081, 0.4612, 0.2244], ["S", "8f", 0.0874, 0.3658, 0.9707], ["S", "8f", 0.0932, 0.0488, 0.5318], ["S", "8f", 0.0989, 0.0331, 0.3208], ["S", "8f", 0.1529, 0.233, 0.4529], ["S", "8f", 0.165, 0.2006, 0.9312], ["S", "8f", 0.157, 0.1405, 0.141], ["S", "8f", 0.1714, 0.4602, 0.1646], ["S", "8f", 0.1804, 0.3527, 0.7633], ["S", "8f", 0.1964, 0.0925, 0.8005], ["S", "8f", 0.2016, 0.1761, 0.3099], ["S", "8f", 0.2078, 0.1103, 0.6621], ["S", "8f", 0.2148, 0.0442, 0.0562], ["S", "8f", 0.2309, 0.0321, 0.4335]], "relaxed_in": "PBE+D3", "starting_structure": "a measured one from the Crystallography Open Database", "before_relaxation": {"space_group": "C2/c", "cell": {"a": 27.12, "b": 12.551, "c": 25.193, "beta": 118.94}, "sites": [["K", "8f", 0.0308, 0.1786, 0.0217], ["K", "8f", 0.0686, 0.2107, 0.2303], ["K", "8f", 0.0722, 0.2054, 0.732], ["K", "8f", 0.1682, 0.3326, 0.577], ["K", "8f", 0.1779, 0.4018, 0.3624], ["K", "8f", 0.2178, 0.2899, 0.0736], ["Yb", "8f", 0.0141, 0.4903, 0.8775], ["Yb", "8f", 0.125, 0.0062, 0.4374], ["Yb", "8f", 0.2327, 0.0302, 0.2434], ["P", "8f", 0.0674, 0.2624, 0.4078], ["P", "8f", 0.0831, 0.2621, 0.9056], ["P", "8f", 0.1267, 0.4623, 0.69], ["P", "8f", 0.1697, 0.0006, 0.5947], ["P", "8f", 0.1773, 0.0278, 0.3362], ["S", "8f", 0.021, 0.1267, 0.3848], ["S", "8f", 0.0341, 0.1338, 0.8969], ["S", "8f", 0.0454, 0.356, 0.4604], ["S", "8f", 0.0503, 0.3509, 0.332], ["S", "8f", 0.0505, 0.3483, 0.8263], ["S", "8f", 0.0679, 0.3733, 0.6204], ["S", "8f", 0.0821, 0.4445, 0.2177], ["S", "8f", 0.0863, 0.3658, 0.9706], ["S", "8f", 0.0935, 0.0479, 0.5278], ["S", "8f", 0.0951, 0.0302, 0.3158], ["S", "8f", 0.1503, 0.2248, 0.4515], ["S", "8f", 0.1599, 0.2024, 0.9277], ["S", "8f", 0.163, 0.1311, 0.1393], ["S", "8f", 0.1736, 0.4496, 0.1634], ["S", "8f", 0.1819, 0.3695, 0.7601], ["S", "8f", 0.1911, 0.1003, 0.7954], ["S", "8f", 0.1958, 0.1628, 0.3013], ["S", "8f", 0.2087, 0.1166, 0.6585], ["S", "8f", 0.2154, 0.0325, 0.0523], ["S", "8f", 0.2264, 0.0249, 0.4279]]}}, "measured": ["The calculation began from the structure of COD 4112969 (Journal of the American Chemical Society, 2004, doi:10.1021/ja0474648)."], "notes_on_the_results": {"notes": ["Relaxed K₆Yb₃P₅S₂₀: space group C2/c, 136 atoms in the primitive cell, 27.35 Å³ per atom, 2.77 g/cm³", "Neighbours: K1 has 7 S at 3.19 to 3.40 Å [1 more S at 3.99 Å]. K2 has 7 S (6 at 3.08 to 3.43 and 1 at 3.84 Å) [2 more S at 4.61 to 4.74 Å]. K3 has 7 S at 3.20 to 3.67 Å [2 more S at 4.35 to 4.45 Å]. K4 has 8 S (7 at 3.20 to 3.44 and 1 at 3.85 Å) [2 more S at 4.48 to 4.60 Å]. K5 has 7 S at 3.13 to 3.87 Å [1 more S at 4.17 Å]. K6 has 8 S at 3.20 to 3.60 Å [1 more S at 4.20 Å]. Yb1 and Yb3 have 6 S at 2.69 to 2.75 Å. Yb2 has 8 S at 2.78 to 2.87 Å. P1, P2, P3, P4 and P5 have 4 S at 2.03 to 2.08 Å. S1, S2, S3, S6, S7, S8, S10, S11, S12, S14, S16, S18 and S20 have 1 P at 2.03 to 2.07 Å, 1 Yb at 2.69 to 2.87 Å and 2 K at 3.08 to 3.60 Å. S4 and S17 have 1 P at 2.06 to 2.08 Å, 1 Yb at 2.72 to 2.75 Å and 3 K at 3.17 to 3.44 Å. S5 and S15 have 1 P at 2.05 to 2.06 Å, 1 Yb at 2.69 to 2.70 Å and 2 K (1 at 3.24 to 3.31 and 1 at 3.67 to 3.87 Å). S9 and S13 have 1 P at 2.03 to 2.07 Å, 1 Yb at 2.74 to 2.85 Å and 3 K (2 at 3.26 to 3.40 and 1 at 3.84 to 3.85 Å). S19 has 1 P at 2.05 Å, 1 Yb at 2.79 Å and 2 K at 3.13 and 3.20 Å. The shortest K–P distance is 3.77 Å.", "DFT ends in this structure both from the starting structure and from a learned potential's guess.", "Formation energy: −1.004 eV per atom, from bcc K (space group Im-3m), fcc Yb (space group Fm-3m), black P (space group Cmce; measured enthalpies usually start from red P or else from white P, which lies higher) and orthorhombic S₈ (space group Fddd).", "Magnetism: undecided, since a doubled cell would be over our limit of 160 atoms, and so no order that alternates from cell to cell was tried. The results here are for the lowest order that was found without doubling the cell, which is ferromagnetic, with a net moment of 3.00 μB per formula unit (μ₀M = 0.038 T). There too, the lowest states are too close to rank with confidence. The moments within atomic spheres, whose radii are about 0.4 of each atom's shortest bond and so grow with it, are Yb1 0.57, Yb2 0.60, Yb3 0.58, S1 0.04, S2 0.05, S3 0.03, S5 0.04, S8 0.03, S12 0.06, S16 0.05, S18 0.05, S19 0.05, S20 0.04 μB.", "This is the lowest state found from 64 collinear starts (three more did not converge). On the structure relaxed from parallel spins, rougher runs with fewer k-points give the states these energies in meV per Yb, by the share of pairs that are opposed: parallel, 0; all of Yb1–Yb1 at 5.96 Å, all of Yb3–Yb3 at 6.27 Å and all of Yb1–Yb1 at 6.62 Å, +1.1; all of Yb1–Yb1 at 5.96 Å, all of Yb3–Yb3 at 6.27 Å and none of Yb1–Yb1 at 6.62 Å, +2.1. With the full k-points, and relaxed only where that promised a gain, the best other state lies 1.1 meV per Yb higher. The list leaves out further states, from +2.2 up.", "Band gap (PBE+D3): none, or under 0.05 eV. Its Fermi level lies about 0.2 eV below a gap of about 2.4 eV, with 12 holes between them for every 136 atoms. The density of states at the Fermi level, averaged over about 0.1 eV, is 0.73 per eV per atom. Its spin polarisation is 93%, in favour of the minority spin. It is a half-metal: the majority spin has a gap of 2.67 eV, with the Fermi level 0.09 eV above the gap's lower edge. But the average reaches an edge of that gap, so the polarisation isn't a half-metal's 100% in the other spin, and the crystal may only be near one."]}, "run_times": {"this_calculation": ["The learned potential PET-MAD, first guess at the structure, which DFT may not use (136 atoms): 44 s on 4 vCPUs (AMD EPYC).", "PBE+D3 single point, with its SCF unconverged, 65 runs (136 atoms, spin-polarised): from 8.0 min (3 k-points) to 6.3 h (15 k-points, light settings) on 16 vCPUs, summing to 112 h.", "PBE+D3 single point, with its SCF unconverged, 3 runs (136 atoms, 30 k-points, spin-polarised): 79 min to 10 h each on 32 vCPUs, summing to 17 h.", "PBE+D3 single point, 62 runs (136 atoms, spin-polarised): from 4.4 min (3 k-points) to 5.0 h (15 k-points, light settings) on 32 vCPUs, summing to 131 h.", "PBE+D3 single point, 6 runs (136 atoms, 15 k-points, light settings): from 4.3 min to 87 min (spin-polarised) on 16 vCPUs, summing to 3.8 h.", "PBE+D3 relaxation, with its SCF unconverged (136 atoms, 12 k-points, spin-polarised): 65 min on 16 vCPUs (AMD EPYC).", "PBE+D3 relaxation (136 atoms, 12 k-points, spin-polarised, 8 steps): 6.9 h on 32 vCPUs (AMD EPYC).", "PBE+D3 relaxation (136 atoms, 9 k-points, spin-polarised, 8 steps): 3.4 h on 16 vCPUs (Intel Xeon).", "PBE+D3 single point, out of memory, 5 runs (136 atoms, spin-polarised): from 1 s (15 k-points, light settings) to 4 s (30 k-points) on 32 vCPUs, summing to 11 s.", "PBE+D3 single point with band energies, 2 runs (136 atoms, 30 k-points, spin-polarised): 46 min (bands at 11 k-points) and 65 min (bands at 42 k-points) on 32 vCPUs (Intel Xeon).", "s-dftd3, D3 dispersion energies at several volumes (136 atoms): 2 s on 4 vCPUs (AMD EPYC).", "Together these used 6919 vCPU-hours."]}}